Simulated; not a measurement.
{"formula": "Sc6GaAl", "space_group": "P4/mmm", "property": "orbital make-up of the electronic states", "method": {"name": "r²SCAN, with Löwdin's projections of the states", "program": "our DFT code", "known_error": "In our tests on 61 crystals, our DFT code and VASP agreed within 0.05 eV on a centre and 1 point on a share nine times in ten, but another choice of orbitals often changes a share by 10 to 60% of itself, and typically moves a centre by 0.1 eV, or by 0.3 for an early metal's d and 0.7 for a metal's p."}, "notes": ["Our DFT code projects the states on free atoms' orbitals, made orthogonal by Löwdin's method, and our own script averages over energy, so counts and shares are approximate.", "A shell's centre is the mean energy of the middle 80% of its filled states, over all its element's atoms, and its marks are the means around their 10% and 90% points. Its count includes its share of the bonds, so a formally empty shell has one too.", "Energies are from the Fermi level, and states are counted down to −17 eV. A shell may have gaps between its marks, so its centre is a mean and needn't be a level. Weight in a distant band can pull a mark far out, and the centre too.", "Densities of states are of both spins, and are converged to about 5%, except beside narrow peaks and in dips. Those at the Fermi level are averaged over about 0.1 eV, so beside a steep edge they take in its tail.", "The rest of the states lies in shells that aren't named, such as most elements' outer s, or in no orbital, as between the atoms. Most metals' empty p shells aren't projected on, so their neighbours' counts and shares take in part of that weight.", "The d shell of Sc is wide enough to take in part of the neighbours' states, so its weight in the filled states and at the Fermi level can be too high.", "The remaining notes are on the crystal's structure and ground state.", "r²SCAN can give a metal moments that are too large, or that the real one lacks, and can choose the wrong order."], "structure": {"cell": {"a": 4.415, "c": 8.833}, "sites": [["Sc", "1a", 0, 0, 0], ["Sc", "1b", 0, 0, 0.5], ["Sc", "4i", 0, 0.5, 0.2476], ["Ga", "1c", 0.5, 0.5, 0], ["Al", "1d", 0.5, 0.5, 0.5]], "relaxed_in": "r²SCAN", "starting_structure": "a calculated one from the Alexandria database"}, "values": {"filled_shells": {"Sc 3d": {"electrons_per_atom": 1.9, "centre_eV": -1.11, "lower_mark_eV": -3.2, "upper_mark_eV": -0.2}, "Ga 4s": {"electrons_per_atom": 1.3, "centre_eV": -6.38, "lower_mark_eV": -7.2, "upper_mark_eV": -4.2}, "Ga 4p": {"electrons_per_atom": 2.9, "centre_eV": -1.9, "lower_mark_eV": -3.5, "upper_mark_eV": -0.8}, "Al 3p": {"electrons_per_atom": 2.8, "centre_eV": -1.85, "lower_mark_eV": -3.5, "upper_mark_eV": -0.8}}, "states_at_the_fermi_level_per_eV_per_atom": 0.71, "mean_states_per_eV_per_atom_in_ranges_from_the_fermi_level": {"−1.5 to 0 eV": 1.0, "−0.3 to 0 eV": 0.96, "0 to 0.3 eV": 0.75, "0 to 1.5 eV": 1.1}, "shares_at_the_fermi_level_percent": {"Sc 3d": 81, "Al 3p": 3, "Ga 4p": 3, "the rest": 13}, "states_at_the_fermi_level_per_eV_per_atom_of_its_element": {"Sc 3d": 0.77, "Ga 4s": 0.003, "Ga 4p": 0.16, "Al 3p": 0.17}}, "ground_state": {"method": "r²SCAN", "program": "our DFT code", "energy_above_hull_meV_per_atom": 45, "magnetic_order": "ferromagnetic"}, "notes_on_the_results": {"notes": ["Within 1.5 eV of the Fermi level the density of states, per eV and atom and averaged over about 0.1 eV, is highest (1.76) at +0.95 eV. It stays above half of that from +0.38 to +1.28 eV. Within 1.5 eV of the Fermi level it is lowest (0.58) at the lower end of that range."]}, "run_times": {"this_property": ["Our DFT code, r²SCAN single point with density of states (8 atoms, 256 k-points, 1,800-point k-mesh for the density of states, spin-polarised): 26 s on 16 vCPUs (AMD EPYC)."]}}